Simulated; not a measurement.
{"formula": "Ba3Sr3Sb2As4", "space_group": "P-62m", "property": "relaxed structure and formation energy", "method": {"name": "r²SCAN+rVV10", "program": "dft"}, "notes": ["A learned potential took the relaxation's first steps, and DFT finished it. No distortion of lower symmetry was looked for, except any that an order of spins or orbitals brings, so the crystal may be unstable against one.", "The values with spin–orbit coupling rest on a further run, with no atom moved. All the others leave it out.", "The hull is built from a list of measured and predicted phases of these elements, in the same method. Most of those were relaxed by a learned potential and then loosely by DFT, which in a few left the potential's cell as it was.", "Our list of phases has no other structure of this formula, so none was compared.", "With spin–orbit coupling a gap in r²SCAN+rVV10 is usually too narrow, so it needn't be nearer the real one than the gap without."], "caution": "Some of these results are doubtful; see the notes after them.", "structure": {"cell": {"a": 8.626, "c": 6.579}, "sites": [["Ba", "3f", 0.3696, 0, 0], ["Sr", "3g", 0.6729, 0, 0.5], ["Sb", "2e", 0, 0, 0.2187], ["As", "4h", "1/3", "2/3", 0.307]], "relaxed_in": "r²SCAN+rVV10", "before_relaxation": {"source": "a calculated one from the Open Quantum Materials Database", "space_group": "P-62m", "cell": {"a": 8.725, "c": 6.601}, "sites": [["Ba", "3f", 0.3667, 0, 0], ["Sr", "3g", 0.671, 0, 0.5], ["Sb", "2e", 0, 0, 0.2228], ["As", "4h", "1/3", "2/3", 0.3051]]}}, "values": {"formation_energy_eV_per_atom": -1.262, "energy_above_hull_meV_per_atom": 14, "cohesive_energy_eV_per_atom": 3.79, "band_gap_eV": 0.37, "gap_is_direct": false, "least_direct_gap_eV": 0.77, "density_g_per_cm3": 4.77, "volume_Å3_per_atom": 35.33, "magnetic_order": "none", "formation_energy_with_spin_orbit_eV_per_atom": -1.263, "band_gap_with_spin_orbit_eV": 0.24, "least_direct_gap_with_spin_orbit_eV": 0.75, "dimensions_of_bonding": 3, "is_polar": false, "nearest_neighbours_Å": {"As–As": 2.54, "Sb–Sb": 2.88, "Sr–As": 3.17, "Ba–As": 3.4}, "neighbours": {"Ba": "4 As at 3.40 Å and 2 Sb at 3.50 Å [BaAs₄, all to one side, with angles of 73, 94 and 141°]", "Sr": "4 As at 3.17 Å and 2 Sb at 3.37 Å [SrAs₄, all to one side, with angles of 47, 104 and 124°]", "Sb": "1 Sb at 2.88 Å, 3 Sr at 3.37 Å and 3 Ba at 3.50 Å", "As": "1 As at 2.54 Å, 3 Sr at 3.17 Å and 3 Ba at 3.40 Å"}, "lowest_mixture_of_other_formulas": [{"formula": "SrAs", "space_group": "P-62m", "share_of_atoms": 0.5, "formation_energy_eV_per_atom": -1.297, "structure_is_from": "the Materials Project"}, {"formula": "Ba5Sb4", "space_group": "Cmce", "share_of_atoms": 0.281, "formation_energy_eV_per_atom": -1.316, "structure_is_from": "the Materials Project"}, {"formula": "Ba3As4", "space_group": "Fdd2", "share_of_atoms": 0.146, "formation_energy_eV_per_atom": -1.213, "structure_is_by_analogy": true}, {"formula": "Ba3Sb4", "space_group": "Fdd2", "share_of_atoms": 0.073, "formation_energy_eV_per_atom": -1.104, "structure_is_by_analogy": true}], "energy_above_that_mixture_meV_per_atom": 14}, "notes_on_the_results": {"notes": ["With a gap as narrow as this crystal's, r²SCAN+rVV10 can put the wrong valley lowest, as it does in Ge.", "Through its 4 As, Ba shares edges with 4 Ba and 2 Sr, and corners with 8 Sr. Through its 4 As, Sr shares edges with 2 Ba and 4 Sr, and corners with 8 Ba. That count leaves out Sb.", "The formation energy is relative to bcc Ba, fcc Sr (ferromagnetic in r²SCAN+rVV10, unlike the real metal; the moments lower that metal by about 8 meV per Sr atom), rhombohedral Sb and grey As.", "No moments survive from a start with parallel spins.", "The band gap is indirect, from Γ to A. The least direct gap lies at A.", "In r²SCAN+rVV10, a gap as narrow as this crystal's is often half the real one, or less."], "on_the_method": {"known_error": "On compounds with a large volume per atom in our tests, it missed measured formation enthalpies by 0.06 eV per atom and volumes by 1.7% on average. Its competing phases and elements may have used any of our builds. Put on one zero, their energies agreed within 0.13 meV per atom in nine of ten, but about one magnetic run in fifty ended in another state."}}, "run_times": {"relaxation_and_ground_state": ["The learned potential PET-MAD, first guess at the structure, which DFT may not use (12 atoms): 16 s on 4 vCPUs (AMD EPYC).", "r²SCAN+rVV10 single point, 2 runs (12 atoms, 36 k-points): 15 s and 25 s (spin-polarised) on 4 vCPUs (AMD EPYC).", "r²SCAN+rVV10 relaxation, 2 runs (12 atoms): 15 s (150 k-points, 5 steps) and 16 s (80 k-points, 7 steps) on 16 vCPUs (AMD EPYC).", "r²SCAN+rVV10 single point with band energies (12 atoms, 80 k-points, bands at 60 k-points): 14 s on 16 vCPUs (AMD EPYC).", "r²SCAN+rVV10 single point with band energies (12 atoms, 80 k-points, bands at 14 k-points): 21 s on 4 vCPUs (AMD EPYC).", "r²SCAN+rVV10+SOC single point with band energies, 2 runs (12 atoms, 36 k-points): 16 s (bands at 9 k-points) and 23 s (with a search for the band edges over many further k-points) on 16 vCPUs (AMD EPYC).", "Together these used 28 vCPU-minutes."]}}